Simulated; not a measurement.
{"formula": "NaMo6Br13", "space_group": "P-1", "property": "Bader charges", "method": {"name": "r²SCAN+U+rVV10 (U = 2.7 eV on Mo), with Bader's analysis of the density", "program": "our DFT code", "known_error": "In our tests on over 100 crystals, our DFT code's and VASP's mean charges of an element differed by 0.01 e in the median, and by about 0.3 e at most, in perchlorates, where our DFT code's match a calculation with all the electrons."}, "notes": ["Sites are numbered by element in the order of the structure's list, and are given only where an element's atoms differ by 0.05 e or more.", "A Bader charge is not an oxidation state: in a salt it's usually smaller, and in an alloy it also counts how the atoms share the space.", "Our own script averages the atoms' charges, and gives any maximum of the density on a bond between two like atoms of a non-metal or metalloid to those atoms.", "The remaining notes are on the crystal's structure and ground state.", "A U works against bonds between atoms of Mo or W, and favours moments in their place. There are such bonds in this crystal, whose energy above the hull may therefore be much too high, unless the competing phases have them too.", "r²SCAN+U+rVV10 can choose the wrong magnetic order, or give one to a crystal that really has none.", "A U can give moments to a compound with one d electron that really has none, as it does the metal SrVO₃, and VO₂, whose ions really pair."], "caution": "The crystal's structure or ground state is in some doubt; see the notes after the results.", "values": {"mean_charges_e": {"Na": 0.88, "Mo": 0.97, "Br": -0.52}, "charges_of_unlike_sites_e": {"Mo1": 1.0, "Mo2": 1.0, "Mo3": 0.99, "Mo4": 1.0, "Mo5": 0.91, "Mo6": 0.92, "Br1": -0.62, "Br2": -0.65, "Br3": -0.42, "Br4": -0.46, "Br5": -0.64, "Br6": -0.45, "Br7": -0.45, "Br8": -0.63, "Br9": -0.42, "Br10": -0.63, "Br11": -0.44, "Br12": -0.44, "Br13": -0.45}, "mean_basin_volumes_Å3": {"Na": 10.1, "Mo": 13.8, "Br": 34.5}}, "structure": {"cell": {"a": 9.303, "b": 9.433, "c": 14.582, "alpha": 96.79, "beta": 100.97, "gamma": 115.52}, "sites": [["Na", "2i", 0.0087, 0.2619, 0.227], ["Mo", "2i", 0.3026, 0.4924, 0.9386], ["Mo", "2i", 0.3137, 0.8822, 0.5401], ["Mo", "2i", 0.3708, 0.0429, 0.4046], ["Mo", "2i", 0.3991, 0.2767, 0.9752], ["Mo", "2i", 0.4448, 0.508, 0.1157], ["Mo", "2i", 0.4573, 0.8141, 0.4155], ["Br", "2i", 0.0288, 0.489, 0.8586], ["Br", "2i", 0.0495, 0.7103, 0.5914], ["Br", "2i", 0.1435, 0.7405, 0.3645], ["Br", "2i", 0.1449, 0.2728, 0.0291], ["Br", "2i", 0.1851, 0.0795, 0.2617], ["Br", "2i", 0.2296, 0.1161, 0.5298], ["Br", "2i", 0.2549, 0.262, 0.7972], ["Br", "2i", 0.2608, 0.9649, 0.9348], ["Br", "2i", 0.3444, 0.7174, 0.076], ["Br", "2i", 0.3786, 0.5343, 0.2909], ["Br", "2i", 0.4025, 0.6523, 0.5509], ["Br", "2i", 0.4602, 0.7077, 0.8466], ["Br", "2i", 0.4785, 0.0217, 0.7174]], "relaxed_in": "r²SCAN+U+rVV10 (U = 2.7 eV on Mo)", "starting_structure": "a measured one from the Crystallography Open Database"}, "ground_state": {"method": "r²SCAN+U+rVV10", "program": "our DFT code", "energy_above_hull_meV_per_atom": 278, "magnetic_order": "ferrimagnetic"}, "notes_on_the_results": {"notes": ["The remaining notes are on the crystal's structure and ground state.", "The lowest calculated mixture of competing phases rests on the fitted energy of Mo, with which that metal's compounds are usually off by 0.1 eV for each of its atoms, and seldom by over 0.3. Alloys and other metal-rich compounds of Mo are left out in r²SCAN+U+rVV10, and one of them might lower the mixture.", "The gap in r²SCAN+U+rVV10 may be too narrow, but a U on Mo or W can also open a gap in a crystal that is really a metal."]}, "run_times": {"this_property": ["Our DFT code, r²SCAN+U+rVV10 single point with Bader charges (40 atoms, 48 k-points, spin-polarised): 9.7 min on 16 vCPUs (AMD EPYC)."]}}